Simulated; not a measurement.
{"formula": "K3Ge2Nb3O13", "space_group": "P-62m", "property": "relaxed structure and formation energy", "method": {"name": "r²SCAN", "program": "dft", "known_error": "On oxides and halides in our tests, it missed measured formation enthalpies by 0.07 eV per atom and volumes by 1% on average. Its competing phases and elements may have used any of our builds. Put on one zero, their energies agreed within 0.13 meV per atom in nine of ten, but about one magnetic run in fifty ended in another state."}, "notes": ["A learned potential took the relaxation's first steps, and DFT finished it. No distortion of lower symmetry was looked for, except any that an order of spins or orbitals brings, so the crystal may be unstable against one.", "The hull is built from a list of measured and predicted phases of these elements, in the same method. Most of those were relaxed by a learned potential and then loosely by DFT, which in a few left the potential's cell as it was.", "In our tests the cohesive energies of 22 transition metals missed by 0.4 eV per atom on average, and a compound carries its elements' errors in proportion.", "A label such as K1 counts that element's sites, in the structure's order.", "The formation energy is relative to bcc K, diamond Ge, bcc Nb and O₂ molecules.", "Our list of phases has no other structure of this formula, so none was compared.", "In a wide-gap oxide of Ti, V, Nb, Ta, Mo or W, the gap in r²SCAN is typically 0 to 15% below the measured edge of absorption, by our tests."], "structure": {"cell": {"a": 9.283, "c": 7.752}, "sites": [["K", "3f", 0.3975, 0, 0], ["K", "3g", 0.3924, 0, 0.5], ["Ge", "4h", "1/3", "2/3", 0.2262], ["Nb", "6i", 0.7686, 0, 0.2501], ["O", "2c", "1/3", "2/3", 0], ["O", "3f", 0.7202, 0, 0], ["O", "3g", 0.7945, 0, 0.5], ["O", "6i", 0.1732, 0, 0.2199], ["O", "12l", 0.1771, 0.7033, 0.2914]], "relaxed_in": "r²SCAN", "before_relaxation": {"source": "a calculated one from the Materials Project", "space_group": "P-62m", "cell": {"a": 9.434, "c": 7.934}, "sites": [["K", "3f", 0.3851, 0, 0], ["K", "3g", 0.3998, 0, 0.5], ["Ge", "4h", "1/3", "2/3", 0.2228], ["Nb", "6i", 0.7677, 0, 0.2513], ["O", "2c", "1/3", "2/3", 0], ["O", "3f", 0.7294, 0, 0], ["O", "3g", 0.787, 0, 0.5], ["O", "6i", 0.1718, 0, 0.2278], ["O", "12l", 0.1775, 0.7027, 0.2875]]}}, "values": {"formation_energy_eV_per_atom": -2.476, "energy_above_hull_meV_per_atom": 28, "cohesive_energy_eV_per_atom": 5.64, "band_gap_eV": 3.01, "gap_is_direct": true, "least_direct_gap_eV": 3.01, "density_g_per_cm3": 4.3, "volume_Å3_per_atom": 13.77, "magnetic_order": "none", "dimensions_of_bonding": 3, "is_polar": false, "nearest_neighbours_Å": {"Ge–O": 1.72, "Nb–O": 1.95, "K–O": 2.69}, "neighbours": {"K1": "15 O at 2.69 to 3.35 Å and 4 Ge at 3.34 Å", "K2": "12 O (4 at 2.95, 6 at 2.98 and 2 at 3.16 Å) [1 more O at 3.73 Å]", "Ge": "4 O (3 at 1.72 and 1 at 1.75 Å) [GeO₄ tetrahedron]", "Nb": "6 O (3 at 1.95, 1 at 1.99 and 2 at 2.04 Å) [NbO₆ octahedron, angles 86 to 92°]", "O1": "2 Ge at 1.75 Å (180° apart) and 3 K at 2.84 Å", "O2": "2 Nb at 1.99 Å (154° apart) and 3 K (1 at 3.00 and 2 at 3.28 Å)", "O3": "2 Nb at 1.95 Å (166° apart) and 2 K at 3.16 Å", "O4": "2 Nb at 1.95 Å (145° apart) and 2 K at 2.69 and 2.98 Å", "O5": "1 Ge at 1.72 Å, 1 Nb at 2.04 Å (Ge–O–Nb 153°) and 4 K (1 at 2.95, 1 at 2.98 and 2 at 3.35 Å)"}, "shortest_distances_of_other_pairs_Å": {"Ge–Ge": 3.51, "Ge–Nb": 3.66, "K–Nb": 3.72, "Nb–Nb": 3.72, "K–K": 3.88}, "lowest_mixture_of_other_formulas": [{"formula": "KNbO3", "space_group": "R3m", "share_of_atoms": 0.714, "formation_energy_eV_per_atom": -2.777, "structure_is_from": "the Materials Project"}, {"formula": "GeO2", "space_group": "P4_2/mnm", "share_of_atoms": 0.286, "formation_energy_eV_per_atom": -1.818, "structure_is_from": "the Materials Project"}], "energy_above_that_mixture_meV_per_atom": 28}, "measured": ["Measured: density 4.19 g/cm³ (hexagonal, powder).", "Measured: volume 14.14 Å³/atom (diffraction)."], "notes_on_the_results": {"notes": ["Through its 4 O, Ge shares corners with 1 Ge (Ge–O–Ge 180°) and 3 Nb. Through its 6 O, Nb shares corners with 2 Ge and 4 Nb (Nb–O–Nb 145 to 166°). That count leaves out K.", "The relaxed crystal is itself among the listed phases, one from the Materials Project, and the Materials Project or the COD lists a sample in its space group.", "No moments survive from a start with parallel spins.", "The band gap is direct, at Γ."]}, "run_times": {"relaxation_and_ground_state": ["The learned potential PET-MAD, first guess at the structure, which DFT may not use (42 atoms): 12 s on 4 vCPUs (Intel Xeon).", "r²SCAN single point, 2 runs (42 atoms): 16 s (80 k-points) and 20 s (3×3×3 k-mesh, spin-polarised) on 16 vCPUs (AMD EPYC).", "r²SCAN relaxation (42 atoms, 3×3×3 k-mesh, 5 steps): 16 s on 16 vCPUs (AMD EPYC).", "r²SCAN single point with band energies (42 atoms, 3×3×3 k-mesh, bands at 40 k-points): 31 s on 16 vCPUs (AMD EPYC).", "r²SCAN single point with band energies (42 atoms, 3×3×3 k-mesh, bands at 3 k-points): 29 s on 4 vCPUs (AMD EPYC).", "Together these used 25 vCPU-minutes."]}}